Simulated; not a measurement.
{"formula": "Mg3CdTe4", "space_group": "P-43m", "property": "a dopant's or impurity's charge states, levels and formation energy", "of": {"defect": "Fe on Cd's site"}, "series": ["Guests on Cd's site in Mg3CdTe4 (P-43m)", "Fe on Cd's site in different crystals"], "results": {"r²SCAN+rVV10": {"method": {"name": "r²SCAN+rVV10 supercell at one k-point, searched from several starting structures in PBEsol, corrected for its size, and set against HSE06's band edges, with the energies of the states that are stable or nearly so from a larger supercell of 96 atoms", "program": "VASP 6.6.1 for the supercells and the alignment of the band edges, and our DFT code for the host's permittivities, gap in HSE06 and competing phases, with our own scripts for the search, the relaxations and the size correction", "known_error": "As it's run here, against 45 measured levels of 3d metals on a site (19 in Si or Ge), this method was 0.21 eV off on average, or 17% of the gap (101% at worst), and mostly too high, where guessing mid-gap is 24% off. Any that it didn't find in the gap (8) count as at its edge. That missed our pass mark, since it often mistook the change from one guest to another. As it's run here, 30 levels of 3d metals were 0.19 eV from measured ones on average, or 22% of their mean depth, and mostly too high. Any that it didn't find in the gap (1) count as at its edge. The tests of the method as it's run here weren't blind: the calculation, and our rules for which values count, were refined after results on those cases had been seen, though nothing was fitted to them. With earlier builds and no larger supercell, a blind test passed our mark on 28 levels of Ti to Cu, nearly all in tetrahedral semiconductors, whose depths were 0.18 eV from measured ones on average (21% of the mean depth), though both in gaps of over 3.5 eV were 0.8 eV too high. Formation energies were checked only for 8 interstitial 3d metals in Si, and were 0.43 eV (16%) from measured ones on average, and mostly too low.", "formation_energies": "They are VASP's, all lowered by 0.02 eV, which is our DFT code's difference from it on single points at a charge of 0, each with its own elements. That is because VASP's PAW files here are lighter."}, "values": {"host_band_gap_in_HSE06_eV": 2.75, "stable_charges": [1, 0, -1], "transition_levels": [{"charges": "+1/0", "above_valence_band_eV": 0.77, "below_conduction_band_eV": 1.98}, {"charges": "0/-1", "above_valence_band_eV": 2.41, "below_conduction_band_eV": 0.35}], "formation_energy_with_fermi_level_at_valence_band_top_eV": {"+1": -0.21, "0": 0.56, "-1": 2.97}, "formation_energy_with_fermi_level_in_mid_gap_eV": 0.56, "growth_for_these_energies": {"favours_the_defect": "most", "chemical_potentials_from_elements_at_0_K_eV": {"Fe": -0.1, "Cd": -0.93}, "in_equilibrium_with": ["solid FeTe from the Materials Project", "solid CdTe from the Materials Project"]}, "unpaired_electrons": {"+1": 5, "0": 4, "-1": 3}}, "bader_charges": {"method": "Bader's partition of r²SCAN+rVV10's density in our DFT code, on VASP's structures and spins, in units of e. They are usually much smaller than formal charges.", "by_the_cell's_charge": {"+1": {"guest": 0.9, "atom_that_it_replaces": 0.62, "nearest_neighbours": [{"element": "Te", "count": 4, "mean_charge": -1.26, "in_the_perfect_crystal": -1.36}]}, "0": {"guest": 0.81, "atom_that_it_replaces": 0.62, "nearest_neighbours": [{"element": "Te", "count": 4, "mean_charge": -1.4, "in_the_perfect_crystal": -1.36}]}, "−1": {"guest": 0.48, "atom_that_it_replaces": 0.62, "nearest_neighbours": [{"element": "Te", "count": 4, "mean_charge": -1.48, "in_the_perfect_crystal": -1.36}]}}}, "second_code": {"method": "Our DFT code repeated the stable states in r²SCAN+rVV10 as single points on VASP's structures and spins, with its own PAW files and its own energies of the elements. It then searched each for a lower electronic state, with the spin free and the atoms held. The structures, the band edges, any change in a larger supercell and any hydrogen-like estimate are taken from the first calculation, so those aren't checked.", "levels_above_valence_band": {"(+1/0)": {"VASP_eV": 0.77, "dft_eV": 0.76, "difference_as_percent_of_the_gap": -0.4}, "(0/−1)": {"VASP_eV": 2.41, "dft_eV": 2.43, "difference_as_percent_of_the_gap": 0.9}}, "formation_energy_from_the_elements_in_mid_gap": {"VASP_eV": 1.41, "dft_eV": 1.4, "difference_as_percent": -1.2}, "search_by_charge": {"+1": "It found no state more than 0.05 eV lower.", "0": "It found no state more than 0.05 eV lower.", "−1": "It found no state more than 0.05 eV lower."}}}, "HSE06": {"method": {"name": "HSE06 supercell at one k-point, with the atoms relaxed from where r²SCAN+rVV10 left them after a search in PBEsol, and corrected for its size, with r²SCAN+rVV10's changes of energy in a larger supercell of 96 atoms", "program": "Our DFT code, after the semilocal runs in VASP 6.6.1, with our own scripts for the search, the relaxations and the size correction", "known_error": "As it's run here, against 45 measured levels of 3d metals on a site (19 in Si or Ge), this method was 0.18 eV off on average, or 16% of the gap (101% at worst), where guessing mid-gap is 24% off. Any that it didn't find in the gap (7) count as at its edge. That missed our pass mark, since it often mistook the change from one guest to another. As it's run here, 30 levels of 3d metals were 0.18 eV from measured ones on average, or 21% of their mean depth. Any that it didn't find in the gap (5) count as at its edge. The tests of the method as it's run here weren't blind: the calculation, and our rules for which values count, were refined after results on those cases had been seen, though nothing was fitted to them."}, "values": {"host_band_gap_eV": 2.75, "stable_charges": [1, 0, -1], "transition_levels": [{"charges": "+1/0", "above_valence_band_eV": 0.21, "below_conduction_band_eV": 2.55}, {"charges": "0/-1", "above_valence_band_eV": 2.59, "below_conduction_band_eV": 0.16}], "capture_of_a_carrier": {"charge_before": 1, "captures": "electron", "zero_phonon_line_eV": 2.55, "relaxation_energy_eV": 0.26, "mean_phonon_energy_meV": 28, "huang_rhys_factor": 9.4, "classical_barrier_to_nonradiative_capture_eV": 4.96, "emission_peak_if_radiative_eV": 2.28, "emission_width_at_300_K_eV": 0.29}}}, "DD-RSH-CAM": {"method": {"name": "DD-RSH-CAM supercell at one k-point, with the atoms relaxed from where r²SCAN+rVV10 left them after a search in PBEsol, and corrected for its size, with r²SCAN+rVV10's changes of energy in a larger supercell of 96 atoms", "program": "Our DFT code, after the semilocal runs in VASP 6.6.1, with our own scripts for the search, the relaxations and the size correction", "known_error": "As it's run here, against 42 measured levels of 3d metals on a site (19 in Si or Ge), this method was 0.23 eV off on average, or 19% of the gap (89% at worst), where guessing mid-gap is 24% off. Any that it didn't find in the gap (7) count as at its edge. That missed our pass mark, since it often mistook the change from one guest to another. It gave no value for 3 more. As it's run here, 27 levels of 3d metals were 0.44 eV from measured ones on average, or 51% of their mean depth. We count that as a miss. Any that it didn't find in the gap (7) count as at its edge. It gave no value for 3 more, which may be the harder ones. The tests of the method as it's run here weren't blind: the calculation, and our rules for which values count, were refined after results on those cases had been seen, though nothing was fitted to them."}, "values": {"host_band_gap_eV": 3.36, "stable_charges": [1, 0], "transition_levels": [{"charges": "+1/0", "above_valence_band_eV": 0.23, "below_conduction_band_eV": 3.12}]}}}, "formation_energy_from_the_elements_in_mid_gap": {"about": "The guest comes from its element at 0 K, and any atom that it replaces returns to its own, so no compound limits their chemical potentials. The Fermi level is in the middle of HSE06's gap, and each method has its own lowest charge there. The elements have r²SCAN's structures and magnetic orders in each method, but for weak moments and moves worth under 0.05 eV, and any change that r²SCAN found in a larger supercell is added in each. Unless it's noted otherwise, the r²SCAN and rev-vdW-DF2 values are VASP's, shifted by our DFT code's difference from it on single points in r²SCAN. The HSE06 value comes from the same code and supercells as its levels, with no dispersion forces. The rev-vdW-DF2 value comes from single points in VASP on r²SCAN's structures and spins, at each charge within 0.5 eV of the lowest in r²SCAN. HSE06's and rev-vdW-DF2's formation energies haven't been checked against measurements. HSE06's value rests on elemental Fe, and a hybrid is poorly suited to a magnetic metal.", "r²SCAN+rVV10": {"program": "VASP, shifted towards our DFT code", "charge": 0, "energy_eV": 1.4}, "HSE06": {"program": "our DFT code", "charge": 0, "energy_eV": 0.46, "by_charge_with_fermi_level_at_valence_band_top_eV": {"+1": 0.25, "0": 0.46, "−1": 3.05}}, "rev-vdW-DF2": {"program": "VASP, shifted towards our DFT code", "charge": 0, "energy_eV": 1.66}, "agreement": {"on_the_sign": "they agree", "spread_eV": 1.2, "spread_as_percent_of_the_mean_size": 102}}, "explaining_quantities": {"about": "These are for the first supercell, and the charges that came out stable, except those whose energy is only an estimate. Each functional relaxes from the last one's structure, and stops once it's predicted to gain under 8 meV more (16 in r²SCAN, after its first step), so distances may be a few hundredths of an Å off its own minimum, or still the last one's. One k-point can split bonds that should be equal, by as much as 6% for a soft centre in a narrow gap, and so a splitting of that size doesn't show a real distortion. A guest's move off its site may be false too. Orbitals are Kohn–Sham ones at the supercell's one k-point, which misses the band edges, and count from that functional's own valence-band top with no correction for the cell's charge, so they aren't transition levels. The nearest atoms needn't all be bonded.", "host_band_edges_on_r²SCAN+rVV10's_structure_with_the_mean_potentials_aligned": {"r²SCAN+rVV10": {"valence_band_top_eV": 0.0, "conduction_band_bottom_eV": 2.4}, "HSE06": {"valence_band_top_eV": -0.29, "conduction_band_bottom_eV": 2.46}}, "host_static_permittivity_in_r²SCAN_principal_values": [7.9, 7.9, 7.9], "r²SCAN+rVV10": {"moments_and_shares": "within VASP's atomic spheres", "nearest_atoms_of_the_replaced_atom_Å": {"Te": [2.83, 2.83, 2.83, 2.83]}, "by_charge": {"+1": {"no_atom_moved_in_this_functional": true, "nearest_atoms_Å": {"Te": [2.61, 2.61, 2.61, 2.61]}, "guest_off_its_site_Å": 0.01, "largest_move_of_a_host_atom_Å": 0.23, "the_cell's_moment_μB": 5, "moment_on_the_guest_μB": 3.65, "highest_filled_orbital": {"eV": -0.31, "percent_on_the_guest": 0}, "lowest_empty_orbital": {"eV": 0.79, "percent_on_the_guest": 91}}, "0": {"nearest_atoms_Å": {"Te": [2.68, 2.68, 2.68, 2.68]}, "guest_off_its_site_Å": 0.01, "largest_move_of_a_host_atom_Å": 0.16, "the_cell's_moment_μB": 4, "moment_on_the_guest_μB": 3.44, "highest_filled_orbital": {"eV": 0.74, "percent_on_the_guest": 92}, "lowest_empty_orbital": {"eV": 1.64, "percent_on_the_guest": 95}}, "-1": {"nearest_atoms_Å": {"Te": [2.66, 2.66, 2.66, 2.66]}, "guest_off_its_site_Å": 0.01, "largest_move_of_a_host_atom_Å": 0.17, "the_cell's_moment_μB": 3, "moment_on_the_guest_μB": 2.77, "highest_filled_orbital": {"eV": 2.43, "percent_on_the_guest": 94}, "lowest_empty_orbital": {"eV": 3.2, "percent_on_the_guest": 5}}}}, "HSE06": {"moments_and_shares": "Hirshfeld's and Voronoi's, in our DFT code", "nearest_atoms_of_the_replaced_atom_Å": {"Te": [2.83, 2.83, 2.83, 2.83]}, "by_charge": {"+1": {"nearest_atoms_Å": {"Te": [2.64, 2.64, 2.64, 2.64]}, "guest_off_its_site_Å": 0.01, "largest_move_of_a_host_atom_Å": 0.19, "the_cell's_moment_μB": 5, "moment_on_the_guest_μB": 3.93, "highest_filled_orbital": {"eV": -0.34, "percent_on_the_guest": 0}, "lowest_empty_orbital": {"eV": 1.41, "percent_on_the_guest": 64}}, "0": {"nearest_atoms_Å": {"Te": [2.71, 2.71, 2.71, 2.71]}, "guest_off_its_site_Å": 0.01, "largest_move_of_a_host_atom_Å": 0.13, "the_cell's_moment_μB": 4, "moment_on_the_guest_μB": 3.66, "highest_filled_orbital": {"eV": -0.25, "percent_on_the_guest": 11}, "lowest_empty_orbital": {"eV": 2.95, "percent_on_the_guest": 82}}, "-1": {"nearest_atoms_Å": {"Te": [2.69, 2.69, 2.69, 2.69]}, "guest_off_its_site_Å": 0.01, "largest_move_of_a_host_atom_Å": 0.15, "the_cell's_moment_μB": 3, "moment_on_the_guest_μB": 2.85, "highest_filled_orbital": {"eV": 1.92, "percent_on_the_guest": 86}, "lowest_empty_orbital": {"eV": 3.67, "percent_on_the_guest": 1}}}}, "DD-RSH-CAM": {"moments_and_shares": "Hirshfeld's and Voronoi's, in our DFT code", "nearest_atoms_of_the_replaced_atom_Å": {"Te": [2.84, 2.84, 2.84, 2.84]}, "by_charge": {"+1": {"nearest_atoms_Å": {"Te": [2.69, 2.69, 2.69, 2.69]}, "guest_off_its_site_Å": 0.01, "largest_move_of_a_host_atom_Å": 0.16, "the_cell's_moment_μB": 5, "moment_on_the_guest_μB": 4.38, "highest_filled_orbital": {"eV": -0.36, "percent_on_the_guest": 0}, "lowest_empty_orbital": {"eV": 2.57, "percent_on_the_guest": 71}}, "0": {"nearest_atoms_Å": {"Te": [2.77, 2.76, 2.77, 2.77]}, "guest_off_its_site_Å": 0.01, "largest_move_of_a_host_atom_Å": 0.08, "the_cell's_moment_μB": 4, "moment_on_the_guest_μB": 3.85, "highest_filled_orbital": {"eV": -0.29, "percent_on_the_guest": 1}, "lowest_empty_orbital": {"eV": 4.24, "percent_on_the_guest": 3}}}}}, "structure": {"host": {"relaxed_in": "r²SCAN+rVV10", "relaxed_by": "our DFT code", "cell": {"a": 6.458}, "sites": [["Mg", "3c", 0, 0.5, 0.5], ["Cd", "1a", 0, 0, 0], ["Te", "4e", 0.2529, 0.2529, 0.2529]], "starting_structure": "an ordered model of a disordered alloy, made by putting other elements into a structure from the Materials Project or the Crystallography Open Database and relaxing it with the learned potential PET-OMat"}, "defect_in_r²SCAN+rVV10": {"supercell_vectors_Å": [[6.458, -6.458, 6.458], [6.458, -6.458, -6.458], [6.458, 12.917, 0.0]], "the_16_nearest_atoms_from_the_guest_by_charge_Å": {"+1": [["Te", 1.51, 1.5, 1.5], ["Te", -1.51, -1.51, 1.5], ["Te", 1.51, -1.51, -1.5], ["Te", -1.5, 1.51, -1.5], ["Mg", -0.02, 3.21, 3.2], ["Mg", 0.03, 3.21, -3.21], ["Mg", -3.21, -0.03, -3.2], ["Mg", 0.02, -3.22, 3.2], ["Mg", 3.22, 0.02, -3.2], ["Mg", -0.03, -3.22, -3.2], ["Mg", -3.22, 0.02, 3.2], ["Mg", 3.23, -0.03, 3.2], ["Mg", 3.23, 3.21, -0.02], ["Mg", -3.23, 3.22, 0.02], ["Mg", -3.23, -3.22, -0.02], ["Mg", 3.23, -3.23, 0.02]], "0": [["Te", 1.54, 1.54, 1.55], ["Te", -1.54, -1.54, 1.56], ["Te", -1.54, 1.54, -1.55], ["Te", 1.55, -1.55, -1.55], ["Mg", 0.0, 3.2, -3.2], ["Mg", 0.0, -3.2, -3.2], ["Mg", -3.2, 0.01, 3.2], ["Mg", 0.0, 3.21, 3.19], ["Mg", 0.0, -3.21, 3.19], ["Mg", 3.21, -0.01, 3.2], ["Mg", 3.21, 0.0, -3.2], ["Mg", -3.2, 0.0, -3.2], ["Mg", 3.21, 3.2, 0.0], ["Mg", -3.2, -3.2, 0.0], ["Mg", -3.2, 3.21, 0.0], ["Mg", 3.21, -3.21, -0.01]], "-1": [["Te", 1.54, 1.53, 1.54], ["Te", -1.54, -1.53, 1.53], ["Te", 1.54, -1.54, -1.53], ["Te", -1.54, 1.54, -1.53], ["Mg", -0.03, -3.17, 3.17], ["Mg", 0.02, 3.18, 3.17], ["Mg", 3.17, 0.02, 3.18], ["Mg", -3.17, -0.02, 3.18], ["Mg", 0.04, -3.18, -3.18], ["Mg", -3.18, -3.18, 0.03], ["Mg", 3.18, 3.18, 0.03], ["Mg", -0.04, 3.18, -3.18], ["Mg", 3.18, -0.04, -3.18], ["Mg", -3.18, 0.05, -3.18], ["Mg", 3.19, -3.19, -0.03], ["Mg", -3.19, 3.19, -0.03]]}}}, "notes": {"on all the methods": ["Charges from +2 to −2 were calculated, in a supercell of 48 atoms whose images lie 11.2 Å apart. There, at one mean-value k-point, away from Γ, VASP relaxed 36 defect structures with PBEsol, and then, with r²SCAN+rVV10, the best at each charge that the defect held. A relaxation stops, often at its first step in the second functional, once it is predicted to gain under 4 meV more in the first or 8 meV in the second (16 after its first step), and that gain is counted. One that runs out of steps may have up to 50 meV left. The size correction (after Kumagai and Oba) uses a static permittivity of 7.9. Of the structures in PBEsol, 12 began from random distortions, at charges of +1, 0 and −1. Where PBEsol left other forms near the best there, the lowest few were relaxed in r²SCAN+rVV10 too. That stage found no clearly lower state that is counted.", "An electron that might trap itself beside it wasn't sought.", "Only the nearest neighbours are listed, so longer bonds may be left out.", "Every value leaves out spin–orbit coupling, which in r²SCAN+rVV10 narrows the host's gap by 0.26 eV (11%).", "The host was relaxed with its symmetry kept. On a coarser k-mesh that both codes took, VASP's gap with the supercell's PAW files differs from our DFT code's in HSE06 by −0.081 eV (−3.0%), and in DD-RSH-CAM by −0.085 eV (−2.5%). The conduction-band bottom is set by our DFT code's gap, so depths below it from VASP's cells would change by as much against VASP's own.", "DD-RSH-CAM's share of exact exchange comes from the electronic permittivity in r²SCAN, and wasn't made self-consistent. Fitted to the screening in the random-phase approximation on r²SCAN's bands, its inverse range is 1.11 Å⁻¹.", "The search can still miss a lower structure. In 91 settled defects of a random sample, twelve further random starting structures at each charge that they held lowered the least energy at some Fermi level by over 0.1 eV in 11, in r²SCAN's first supercell. The median of those falls was 0.4 eV (17% of the gap), and the largest 1.9 eV. Counting unstable charges too, 27 of 424 states fell by over 0.1 eV. This record's values include no such further random structures.", "To scale any error here, 0.1 eV is 3.6% of this crystal's gap in HSE06. The tests and other runs of ours that the methods' notes cite mostly used earlier builds of the programs."], "on r²SCAN+rVV10": ["Aligned by the mean electrostatic potential, HSE06's valence-band top lies 0.29 eV below r²SCAN+rVV10's, and its conduction-band bottom 0.06 eV above r²SCAN+rVV10's, whose gap is 2.40 eV with the supercell's settings. Unless it is said below, a deep level stays put while those edges move, so its depth changes by that edge's shift.", "With r²SCAN+rVV10, VASP also relaxed the states that are stable or nearly so in a larger supercell, of 96 atoms whose images lie 15.8 Å apart, and corrected them likewise. That changed their energies by −0.03 eV at +1, −0.01 eV at 0 and −0.02 eV at −1. The results include those changes, while the structures and the relaxation that follows a capture are the first cell's. Any other charge takes the change of the nearest one that was repeated. Counting from the valence-band top, the first cell alone gave (+1/0) at 0.75 eV; (0/−1) at 2.42 eV.", "At a charge of 0, with four unpaired electrons and 95% of the atoms' spin on one Fe, it has 4 Te at 2.68 Å, where Cd had 4 Te at 2.83 Å. At a charge of −1, with three unpaired electrons and 99% of the atoms' spin on one Fe, it has 4 Te at 2.66 Å, where Cd had 4 Te at 2.83 Å. At a charge of +1, with five unpaired electrons and 86% of the atoms' spin on one Fe, it has 4 Te at 2.61 Å, where Cd had 4 Te at 2.83 Å.", "These energies put the crystal 1 meV per atom above its competing phases of other formulas, which is within the functional's error, so it is taken as level with them, which narrows the chemical potentials' range or fixes them.", "Of that relaxation, 0.09 eV is the correction for the cell's size, mostly for the ions' polarisation beyond it. The motion and its forces are only those within the cell. By the forces that set off that motion, the phonons' mean energy is 27 meV, and so the Huang–Rhys factor is 8.8. That makes the band 0.19 eV wide at half its height in the cold, and 0.27 eV at 300 K. The two states' parabolas cross 3.2 eV up, which is the classical barrier to capture without light. Any error in HSE06's gap passes into these energies. Stiff modes rule the phonons' mean energy, so the Huang–Rhys factor is a lower bound. This isn't the light of a transition within Fe's own d or f shells, which wasn't calculated. In our tests of an earlier version of this method in GaN, emission peaks were 0.15 to 0.9 eV too low, or 4 to 26% of its gap.", "Where Fe has a partly filled d or f shell, its levels are less sure, since r²SCAN misplaces such a shell.", "With the Fermi level less than 0.21 eV above the valence-band top its energy is below zero, so it would form until it had pushed the Fermi level back.", "HSE06 often makes so wide a gap too narrow, by a few tenths of an eV or, in the widest, by over 2 eV, so levels may lie further from one edge or both than is given, and one just inside the true gap may be missed. The edges' error also passes into the formation energies of charged states, and of those with a shallow or localised carrier.", "The chemical potentials rest on energies at 0 K in r²SCAN+rVV10, by our DFT code, of the elements, the host and any competing phases, each relaxed within its symmetry and searched for lower magnetic states in small cells. Those phases were picked from lists of known and predicted crystals by earlier calculations and learned potentials' estimates, so one may have been missed. Unmeasured cells that seem to be only the host with a little of the guest weren't counted.", "The formation energy depends only on the difference between the two chemical potentials, and other pairs may give the same."], "on HSE06": ["Our DFT code then relaxed the perfect cell and three of the defect's structures in HSE06, on the same lattice but without dispersion forces. The perfect cell's atoms hardly moved. The valence-band top and the gap of 2.75 eV are HSE06's by our DFT code for the crystal's own cell, whose atoms were relaxed likewise, but on a k-mesh and with its symmetry kept. That hardly changed the gap.", "At each structure's end our DFT code searched for a lower electronic state, with the net spin free. The atoms were held in that search, so it can miss a state that is lower only once they have moved. For the states that count it found none more than 0.03 eV lower.", "With r²SCAN+rVV10, VASP also relaxed the states that are stable or nearly so in a larger supercell, of 96 atoms whose images lie 15.8 Å apart, and corrected them likewise. That changed their energies by −0.03 eV at +1, −0.01 eV at 0 and −0.02 eV at −1. HSE06 wasn't run in that cell, and its energies at those charges are given the same changes. Any other charge takes the change of the nearest one that was repeated.", "As the Fermi level rises through the gap, the defect's charge goes from +1 to 0, then −1. (+1/0) lies 0.21 eV above the valence-band top and 2.55 eV below the conduction-band bottom. (0/−1) lies 2.59 eV above the valence-band top and 0.16 eV below the conduction-band bottom.", "Counting from the valence-band top, the study from r²SCAN+rVV10's energies, in the same gap, has (+1/0) at 0.77 eV; (0/−1) at 2.41 eV.", "At a charge of 0, with four unpaired electrons and 92% of the atoms' spin on one Fe, it has 4 Te at 2.71 Å, where Cd had 4 Te at 2.83 Å. At a charge of +1, with five unpaired electrons and 79% of the atoms' spin on one Fe, it has 4 Te at 2.64 Å, where Cd had 4 Te at 2.83 Å. At a charge of −1, with three unpaired electrons and 95% of the atoms' spin on one Fe, it has 4 Te at 2.69 Å, where Cd had 4 Te at 2.83 Å.", "The defect's own relaxation in HSE06 gained 0.02 eV at +1, 0.01 eV at 0 and 0.01 eV at −1.", "At a charge of +1 the defect can capture an electron from the conduction-band bottom, which frees 2.55 eV. The atoms then move, by 2.1 amu^½ Å in mass-weighted distance, and give 0.26 eV to phonons, so the emission peaks at 2.28 eV. Of that relaxation, 0.09 eV is the correction for the cell's size, mostly for the ions' polarisation beyond it. The motion and its forces are only those within the cell. By the forces that set off that motion, the phonons' mean energy is 28 meV, and so the Huang–Rhys factor is 9.4. That makes the band 0.20 eV wide at half its height in the cold, and 0.29 eV at 300 K. The two states' parabolas cross 5.0 eV up, which is the classical barrier to capture without light. Any error in HSE06's gap passes into these energies. Stiff modes rule the phonons' mean energy, so the Huang–Rhys factor is a lower bound. This isn't the light of a transition within Fe's own d or f shells, which wasn't calculated. This hybrid's light, as it's calculated here, wasn't checked against measurement.", "Where Fe has a partly filled d or f shell, its levels are less sure, since its starting structures and spins come from semilocal functionals, and a hybrid too can misplace such a shell.", "HSE06 often makes so wide a gap too narrow, by a few tenths of an eV or, in the widest, by over 2 eV, so levels may lie further from one edge or both than is given, and one just inside the true gap may be missed."], "on DD-RSH-CAM": ["Our DFT code then relaxed the perfect cell and three of the defect's structures in DD-RSH-CAM, on the same lattice but without dispersion forces. The perfect cell's atoms moved by up to 0.01 Å, which gained 0.00 eV, and the defect's structures were given the same moves beforehand. The valence-band top and the gap of 3.36 eV are DD-RSH-CAM's by our DFT code for the crystal's own cell, whose atoms were relaxed likewise, but on a k-mesh and with its symmetry kept. That narrowed the gap by 0.01 eV. DD-RSH-CAM's share of exact exchange falls from 100% at short range to 18% at long range, which is the inverse of the crystal's electronic permittivity, and is half way between at 0.4 Å.", "At each structure's end our DFT code searched for a lower electronic state, with the net spin free. The atoms were held in that search, so it can miss a state that is lower only once they have moved. For the states that count it found none more than 0.03 eV lower.", "With r²SCAN+rVV10, VASP also relaxed the states that are stable or nearly so in a larger supercell, of 96 atoms whose images lie 15.8 Å apart, and corrected them likewise. That changed their energies by −0.03 eV at +1, −0.01 eV at 0 and −0.02 eV at −1. DD-RSH-CAM wasn't run in that cell, and its energies at those charges are given the same changes. Any other charge takes the change of the nearest one that was repeated.", "No negative state was found to be stable in the gap.", "Counting from the valence-band top, the study from r²SCAN+rVV10's energies, in HSE06's gap of 2.8 eV, has (+1/0) at 0.77 eV; (0/−1) at 2.41 eV.", "The defect's own relaxation in DD-RSH-CAM gained 0.05 eV at +1, 0.06 eV at 0 and 0.05 eV at −1.", "Of that relaxation, 0.10 eV is the correction for the cell's size, mostly for the ions' polarisation beyond it. The motion and its forces are only those within the cell. By the forces that set off that motion, the phonons' mean energy is 28 meV, and so the Huang–Rhys factor is 10. That makes the band 0.21 eV wide at half its height in the cold, and 0.30 eV at 300 K. The two states' parabolas cross 7.1 eV up, which is the classical barrier to capture without light. Any error in DD-RSH-CAM's gap passes into these energies. Stiff modes rule the phonons' mean energy, so the Huang–Rhys factor is a lower bound. This isn't the light of a transition within Fe's own d or f shells, which wasn't calculated. This hybrid's light, as it's calculated here, wasn't checked against measurement.", "Where Fe has a partly filled d or f shell, its levels are less sure, since its starting structures and spins come from semilocal functionals, and a hybrid too can misplace such a shell."]}, "run_times": ["HSE06 single point, with a search for lower states, in our DFT code, 2 runs (48 atoms): 387 to 1,524 s each on 8 vCPUs (AMD EPYC, Intel Xeon).", "HSE06 relaxation, with a search for lower states, in our DFT code, 4 runs (48 atoms): 166 to 3,874 s each on 8 vCPUs (AMD EPYC, Intel Xeon).", "HSE06 band edges of the host in our DFT code, 2 runs (8 atoms): 9 to 14 s each on 16 vCPUs (AMD EPYC).", "HSE06 relaxation of the host's own cell in our DFT code (8 atoms): 12 s on 8 vCPUs (Intel Xeon).", "DD-RSH-CAM single point, with a search for lower states, in our DFT code, 2 runs (48 atoms): 474 to 3,869 s each on 8 vCPUs (AMD EPYC, Intel Xeon).", "DD-RSH-CAM relaxation, with a search for lower states, in our DFT code, 4 runs (48 atoms): 357 to 5,199 s each on 8 vCPUs (AMD EPYC, Intel Xeon).", "DD-RSH-CAM band edges of the host in our DFT code, 2 runs (8 atoms): 14 to 17 s each on 16 vCPUs (AMD EPYC).", "DD-RSH-CAM relaxation of the host's own cell in our DFT code (8 atoms): 51 s on 8 vCPUs (Intel Xeon).", "HSE06 single point of a reference in our DFT code, 2 runs (1 to 2 atoms): 35 to 43 s each on 8 vCPUs (AMD EPYC).", "r²SCAN+rVV10 single point, with a search for lower states, in our DFT code, 4 runs (48 atoms): 162 to 210 s each on 8 vCPUs (AMD EPYC, Intel Xeon).", "r²SCAN+rVV10 single point of a reference in our DFT code, 2 runs (1 to 2 atoms): 4 s each on 8 vCPUs (AMD EPYC)."]}